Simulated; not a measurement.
{"formula": "Au3ScO6", "space_group": "P-1", "property": "point defect", "of": {"defect": "interstitial H"}, "method": {"name": "HSE06 supercell at one k-point, with the atoms held where r²SCAN left them after a search in PBEsol, and corrected for its size", "program": "VASP 6.6.1, with our DFT code for the band gap and the permittivities, and pydefect 0.10.1 for the correction"}, "notes": ["Charges from +1 to −1 were calculated, in a supercell of 60 atoms whose images lie 9.6 Å apart. There, at one mean-value k-point, away from Γ, VASP relaxed eleven defect structures with PBEsol, and then, with r²SCAN, the best at each charge that the defect held. A relaxation stops, often at its first step in the second functional, once it is predicted to gain under 4 meV more in the first or 8 meV in the second, and that gain is counted. One that runs out of steps may have up to 50 meV left. The size correction (after Kumagai and Oba) uses a static permittivity of 9.4 to 12.9 by axis.", "Only its likeliest places were calculated, so a lower one may have been missed. Only the nearest neighbours are listed, so longer bonds may be left out.", "The remaining notes are on the crystal's structure and ground state.", "In our tests on compounds of Rh, Ir, Pd, Pt or Au with oxygen or a halogen, the gap in r²SCAN was typically 30 to 50% narrower than HSE06's, which may itself be too wide."], "caution": "Some of these results are doubtful; see the notes after them.", "structure": {"cell": {"a": 4.367, "b": 5.727, "c": 5.832, "alpha": 67.9, "beta": 87.1, "gamma": 90.82}, "sites": [["Au", "1a", 0, 0, 0], ["Au", "1e", 0.5, 0.5, 0], ["Au", "1f", 0.5, 0, 0.5], ["Sc", "1g", 0, 0.5, 0.5], ["O", "2i", 0.1793, 0.1435, 0.6517], ["O", "2i", 0.2393, 0.6884, 0.154], ["O", "2i", 0.3172, 0.6549, 0.6745]], "relaxed_in": "r²SCAN", "starting_structure": "a guess, made by putting other elements into another crystal's structure, and relaxing or resizing it with learned potentials"}, "values": {"host_band_gap_eV": 2.54, "stable_charges": [1, 0], "further_charges_may_be_stable": true, "transition_levels": [{"charges": "+1/0", "above_valence_band_eV": 1.77, "below_conduction_band_eV": 0.77}]}, "ground_state": {"method": "r²SCAN", "program": "our DFT code", "energy_above_hull_meV_per_atom": 0, "magnetic_order": "none"}, "notes_on_the_results": {"notes": ["VASP then ran HSE06 on two of the defect's structures and on the perfect cell, with the atoms held. Those are the states that were stable in r²SCAN or might become so, and the hybrid hasn't tested any other charge. The valence-band top is the perfect cell's highest level, moved by r²SCAN's step from its k-point to the true top, and the gap of 2.5 eV is HSE06's by our DFT code. These values leave out spin–orbit coupling, which narrows the ground state's gap by 0.02 eV.", "As the Fermi level rises through the gap, the defect's charge goes from +1 to 0. (+1/0) lies 1.77 eV above the valence-band top and 0.77 eV below the conduction-band bottom. No negative state was found to be stable in the gap (but no starting structure put a second electron into the first one's distortion).", "Counting from the valence-band top, the study from r²SCAN's energies, in the same gap, has (+1/0) at 1.71 eV. That study's energy at a charge of 0 isn't plain r²SCAN's, whose self-interaction tends to spread a carrier. The trapped electron's energy is taken from its orbital, as calculated in the same structure without that carrier. Not all of that study's levels are settled.", "At a charge of +1, it has 1 O at 1.06 Å. At a charge of 0, with one unpaired electron and 51% of the atoms' spin on one Au, it has 1 O at 1.03 Å.", "With self-interaction taken out, the study in r²SCAN traps an electron 0.83 eV from the conduction-band bottom, at a charge of 0. Methods can differ by half an eV or more on such a carrier, even on one structure.", "HSE06 often makes so wide a gap too narrow, by a few tenths of an eV or, in the widest, by over 2 eV, so levels may lie further from one edge or both than is given, and one just inside the true gap may be missed."], "on_the_method": {"known_error": "This sort of defect wasn't checked systematically, but donors' levels deeper than 0.1 eV were 0.3 eV from measured ones on average, and anion vacancies' 0.5 eV."}}, "run_times": {"this_property": ["Our DFT code, r²SCAN single point (10 atoms, 72 k-points): 9 s on 4 vCPUs (AMD EPYC).", "Our DFT code, HSE06 single point with band energies (10 atoms, 120 k-points, bands at 4 k-points): 76 s on 16 vCPUs (AMD EPYC).", "Our DFT code, r²SCAN single point with band energies (10 atoms, 140 k-points, bands at 4 k-points): 14 s on 4 vCPUs (AMD EPYC).", "Our DFT code, r²SCAN DFPT Γ-point phonons, permittivity and Born charges with their ground state (10 atoms, 180 k-points, further k-points of its own for the field's response): 63 s on 16 vCPUs (AMD EPYC).", "pydefect, finite-size charge corrections, 18 runs: 2 to 3 s each on 4 vCPUs, summing to 39 s.", "Its runs, timed or not, include those on the perfect crystal, and the semilocal search for the defect's structures."]}}